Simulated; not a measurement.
{"material": "amorphous SiO₂/largely crystalline HfO₂ with an oxide layer of 75% Lu and 25% Ge", "family": "dipole layers between amorphous silica and largely crystalline hafnia", "design": {"dopant": "Ge", "codopant": "Lu", "share": 75}, "added_cations_1e14_per_cm2": {"Ge": 1.81, "Lu": 5.44}, "method": "Learned potentials made this structure. NEP89 quenched the two films, and PET-MAD relaxed them, and then, with every mass set to 25 u, melted the middle of the stack at 5000 K, held it at 3200 K for 4.5 ps, cooled it to 1400 K in 9 ps and then to 100 K, and relaxed it. r²SCAN at 500 eV (PAW, Γ point, dipole correction) then relaxed it for up to 12 steps, towards 0.12 eV/Å. Atoms tagged 0 stayed where the potentials put them, and those tagged 2 moved as one body. The undoped stacks' and crystalline oxides' values were calculated beforehand in the DFT code, with the same PAW files. A threshold shift is the vacuum step of a blank, which is the same stack with a layer of HfO₂, less this stack's.", "check_against_measurements": "This method missed its check: for six elements, differences between mean shifts were 0.32 V off, where 0.25 was allowed and predicting no change gives 0.44. That supports a large change's direction, and not its size. The other quantities are unchecked. No measured shift was compared for Ge. No measured shift was compared for Lu.", "limits": "There is no silicon channel, gate metal or fixed charge, and the layer was put at the interface by hand. The potentials have no explicit long-range electrostatics. PET-MAD's energies favour large dipoles more than r²SCAN's do, so it probably exaggerates differences between layers. The slab's free faces can set its gap. The melt's height is fixed by an assumed volume for each oxide, which the added thickness mostly repeats.", "note": "This is one small glass. Its step scatters from glass to glass by 0.6 to 1.2 V, depending on the layer, so only the mean of many is a prediction. A state's shares are as the DFT code divides it among the atoms, and another division would give other shares.", "zero_of_the_shifts": "The blank only adds HfO₂ to HfO₂, which should shift nothing, yet its vacuum step lies 0.26 ± 0.05 V from that of the stack with no layer, for an unknown cause. So the zero of these shifts is unsure by about that much, and those from the blank were mostly more negative than the measured ones. This layer's mean shift is negative from the blank and positive from the stack with no layer, so the calculation doesn't show which way it moves a threshold.", "threshold_shift_of_all_cells_V": {"mean": -0.256, "standard_error": 0.082, "cells": 127, "mean_from_the_stack_with_no_layer": 0.015}, "r2SCAN": {"vacuum_step_hafnia_less_silica_eV": -1.705, "slab_gap_eV": 4.314, "highest_filled_state_shares": {"O": 0.84, "Si": 0.01, "Hf": 0.02, "Ge": 0.0, "Lu": 0.12}, "lowest_empty_state_shares": {"O": 0.46, "Si": 0.01, "Hf": 0.48, "Ge": 0.02, "Lu": 0.02}, "threshold_shift_V": 0.367, "largest_force_left_eV_per_angstrom": 0.483, "dopants": {"Ge": {"effective_coordination_number": 3.96, "oxygen_bond_angstrom": 1.763, "share_of_its_oxygens_on_Si": 0.75, "share_of_its_oxygens_on_Hf": 0.12}, "Lu": {"effective_coordination_number": 5.64, "oxygen_bond_angstrom": 2.218, "share_of_its_oxygens_on_Si": 0.41, "share_of_its_oxygens_on_Hf": 0.7}}, "Si_O_Si_bridges": 39, "oxygens_on_one_Si": 18, "O_O_bonds": 0}, "structure_from_the_learned_potentials": {"cell_angstrom": [10.5, 10.5, 29.0], "elements": "O Si O O O O Si O O O Si O O O Si O O Si O Si O Si O O O Si O Si Si O Si Si O O O O Si O O O O O Si O O O O O Si Si Si Si O O O O O O O O Si O O Si Si Si O O Si O Si O Hf O O O Hf Hf Hf O O O Hf Hf O O O Hf Hf O O Hf O O O O Hf O O Hf Hf Hf O O O O O O Hf O Hf O O O O O Hf O Hf Hf O Hf O Hf O O O O O O Hf O Hf O O O O O Hf Hf O O O O Ge Lu O Lu O Lu Ge Lu Lu O O O O O O O Lu O O O O", "tags": "101011110110010110111010100010111101110000100001001010100100000101101100222222211122122112121111122112221122211121212121212121212211221212111211111111111111111111111", "positions_angstrom": [[4.773, 2.551, 16.392], [9.276, 6.598, 8.721], [2.741, 0.504, 11.131], [2.996, 5.014, 5.004], [9.374, 3.605, 10.488], [6.177, 7.498, 10.9], [1.853, 7.181, 16.358], [8.241, 8.618, 11.919], [1.563, 6.036, 6.735], [8.914, 6.531, 10.33], [8.168, 8.059, 16.565], [9.256, 2.443, 7.289], [2.486, 1.594, 8.729], [5.795, 9.374, 12.866], [8.118, 1.306, 7.178], [6.67, 10.07, 10.468], [10.224, 6.917, 12.639], [5.619, 5.34, 8.275], [4.9, 1.336, 9.928], [3.454, 0.656, 9.689], [5.394, 7.586, 14.654], [3.418, 9.474, 7.258], [8.207, 3.515, 12.858], [8.483, 7.932, 8.203], [0.811, 10.026, 12.623], [4.455, 5.193, 5.707], [5.246, 6.572, 5.345], [1.819, 4.564, 6.072], [4.8, 9.044, 14.148], [4.248, 5.209, 7.365], [1.307, 0.84, 11.798], [0.395, 3.14, 10.157], [8.446, 6.926, 15.496], [5.148, 5.77, 12.477], [0.328, 7.123, 8.668], [7.068, 4.799, 10.873], [6.681, 8.909, 11.568], [1.539, 3.864, 11.104], [0.644, 3.569, 8.576], [4.739, 2.2, 7.421], [10.146, 8.079, 6.294], [4.772, 8.794, 6.682], [8.853, 7.102, 11.886], [6.522, 4.073, 7.756], [7.016, 1.912, 6.144], [3.622, 9.763, 8.861], [6.17, 6.789, 7.803], [1.413, 2.05, 12.959], [5.922, 2.996, 6.665], [5.887, 7.631, 6.43], [6.502, 1.087, 9.966], [8.675, 8.676, 6.777], [6.8, 0.932, 17.999], [8.685, 10.321, 6.826], [0.409, 1.542, 10.628], [0.257, 4.085, 5.969], [2.465, 3.141, 6.593], [7.768, 6.311, 12.986], [2.119, 8.528, 7.111], [7.323, 1.287, 8.592], [10.026, 3.853, 7.422], [3.101, 0.407, 6.525], [5.366, 3.873, 5.405], [5.875, 5.896, 11.041], [0.922, 7.451, 7.174], [7.956, 3.516, 11.276], [3.373, 3.831, 13.327], [9.201, 5.213, 7.822], [1.938, 3.687, 12.68], [5.008, 5.449, 9.758], [3.167, 1.871, 7.273], [7.318, 8.254, 5.94], [9.704, 2.399, 22.466], [8.349, 9.402, 23.927], [3.098, 5.898, 23.937], [8.348, 5.898, 23.928], [9.717, 5.897, 22.459], [7.047, 4.146, 23.566], [9.716, 9.4, 22.458], [9.493, 5.7, 20.35], [7.539, 1.745, 15.041], [4.168, 0.57, 18.201], [1.802, 7.648, 23.566], [7.054, 7.649, 23.558], [1.326, 3.733, 18.962], [8.29, 0.662, 21.976], [5.899, 2.401, 23.994], [7.892, 0.624, 19.904], [8.212, 7.617, 19.864], [3.04, 4.141, 21.985], [0.62, 6.106, 16.662], [1.794, 0.65, 23.574], [9.475, 9.063, 16.823], [4.237, 9.453, 20.354], [7.389, 7.382, 17.886], [4.485, 7.725, 18.3], [10.47, 2.311, 18.456], [0.646, 2.399, 23.996], [5.569, 4.146, 22.182], [7.67, 3.576, 14.709], [0.169, 5.605, 18.629], [4.464, 5.899, 22.464], [0.321, 4.146, 22.183], [5.909, 5.904, 23.986], [7.013, 5.929, 20.053], [6.794, 2.369, 20.102], [3.053, 7.651, 21.982], [5.568, 0.653, 22.182], [4.452, 2.4, 22.473], [1.463, 0.862, 18.508], [2.985, 0.475, 19.864], [4.265, 5.964, 20.336], [5.91, 9.397, 23.988], [1.856, 6.116, 19.603], [5.579, 7.65, 22.17], [9.357, 4.082, 18.275], [7.047, 0.652, 23.565], [1.201, 7.931, 14.959], [4.464, 9.4, 22.466], [5.421, 2.519, 18.35], [3.09, 2.402, 23.954], [3.104, 7.749, 19.741], [8.291, 4.14, 21.977], [7.985, 4.094, 19.842], [0.657, 5.902, 23.99], [9.47, 9.407, 20.345], [3.098, 9.402, 23.938], [3.928, 2.408, 20.143], [0.32, 0.653, 22.183], [3.039, 0.662, 21.987], [0.521, 2.606, 14.939], [1.874, 8.264, 17.59], [1.796, 4.146, 23.573], [8.341, 2.401, 23.945], [9.933, 7.512, 18.755], [0.331, 7.649, 22.173], [4.153, 4.306, 18.251], [8.304, 7.651, 21.972], [3.014, 4.352, 19.853], [0.201, 9.39, 18.584], [9.438, 2.378, 20.275], [0.656, 9.396, 23.989], [6.056, 4.9, 14.909], [9.482, 4.041, 15.26], [6.184, 6.289, 13.812], [10.154, 6.086, 14.562], [10.08, 1.85, 16.512], [5.671, 9.436, 17.859], [9.338, 0.536, 18.49], [3.797, 4.292, 15.399], [1.693, 9.422, 14.066], [3.294, 1.006, 16.281], [5.642, 5.932, 18.464], [7.082, 9.234, 16.218], [6.984, 9.318, 19.67], [1.554, 0.315, 15.12], [2.131, 2.934, 15.914], [7.143, 2.158, 10.977], [3.105, 6.247, 15.995], [6.727, 4.044, 18.162], [8.294, 0.503, 16.501], [3.29, 8.975, 13.495], [1.736, 9.284, 19.964], [0.884, 4.357, 13.724], [4.609, 9.999, 15.455]]}, "structure_after_r2SCAN": {"cell_angstrom": [10.5, 10.5, 29.0], "elements": "O Si O O O O Si O O O Si O O O Si O O Si O Si O Si O O O Si O Si Si O Si Si O O O O Si O O O O O Si O O O O O Si Si Si Si O O O O O O O O Si O O Si Si Si O O Si O Si O Hf O O O Hf Hf Hf O O O Hf Hf O O O Hf Hf O O Hf O O O O Hf O O Hf Hf Hf O O O O O O Hf O Hf O O O O O Hf O Hf Hf O Hf O Hf O O O O O O Hf O Hf O O O O O Hf Hf O O O O Ge Lu O Lu O Lu Ge Lu Lu O O O O O O O Lu O O O O", "tags": "101011110110010110111010100010111101110000100001001010100100000101101100222222211122122112121111122112221122211121212121212121212211221212111211111111111111111111111", "positions_angstrom": [[5.285, 2.208, 15.865], [9.276, 6.598, 8.721], [2.856, 0.442, 11.085], [2.996, 5.014, 5.004], [9.535, 3.456, 10.769], [6.302, 7.364, 10.911], [2.469, 6.78, 15.959], [8.499, 8.626, 11.626], [1.563, 6.036, 6.735], [8.955, 6.4, 10.277], [8.77, 7.746, 16.054], [9.256, 2.443, 7.289], [2.486, 1.594, 8.729], [6.197, 9.342, 12.76], [8.118, 1.306, 7.178], [6.692, 9.944, 10.275], [10.484, 6.918, 12.404], [5.619, 5.34, 8.275], [4.98, 1.344, 9.94], [3.537, 0.674, 9.652], [5.758, 7.454, 14.494], [3.418, 9.474, 7.258], [8.022, 3.665, 13.014], [8.483, 7.932, 8.203], [1.016, 9.765, 12.469], [4.455, 5.193, 5.707], [5.246, 6.572, 5.345], [1.819, 4.564, 6.072], [5.183, 8.878, 13.931], [4.248, 5.209, 7.365], [1.368, 0.625, 11.645], [0.444, 2.977, 10.116], [8.954, 6.462, 15.149], [5.42, 5.516, 12.541], [0.328, 7.123, 8.668], [7.172, 4.616, 10.751], [6.9, 8.813, 11.391], [1.776, 3.598, 10.864], [0.644, 3.569, 8.576], [4.739, 2.2, 7.421], [10.146, 8.079, 6.294], [4.772, 8.794, 6.682], [9.059, 7.1, 11.752], [6.522, 4.073, 7.756], [7.016, 1.912, 6.144], [3.622, 9.763, 8.861], [6.17, 6.789, 7.803], [1.515, 1.871, 12.761], [5.922, 2.996, 6.665], [5.887, 7.631, 6.43], [6.579, 1.034, 9.994], [8.675, 8.676, 6.777], [7.48, 0.504, 17.498], [8.685, 10.321, 6.826], [0.441, 1.337, 10.505], [0.257, 4.085, 5.969], [2.465, 3.141, 6.593], [7.965, 6.362, 12.752], [2.119, 8.528, 7.111], [7.323, 1.287, 8.592], [10.026, 3.853, 7.422], [3.101, 0.407, 6.525], [5.366, 3.873, 5.405], [6.036, 5.745, 11.041], [0.922, 7.451, 7.174], [8.015, 3.407, 11.429], [3.85, 3.225, 12.8], [9.201, 5.213, 7.822], [2.354, 3.37, 12.348], [5.069, 5.407, 9.784], [3.167, 1.871, 7.273], [7.318, 8.254, 5.94], [10.258, 2.016, 21.987], [8.903, 9.02, 23.448], [3.652, 5.515, 23.457], [8.903, 5.515, 23.449], [10.271, 5.514, 21.98], [7.601, 3.763, 23.086], [10.27, 9.017, 21.979], [10.048, 5.319, 19.893], [8.258, 1.603, 14.821], [4.88, 0.285, 17.812], [2.356, 7.265, 23.087], [7.608, 7.266, 23.079], [1.964, 3.372, 18.583], [8.844, 0.28, 21.497], [6.453, 2.018, 23.515], [8.504, 0.221, 19.402], [8.717, 7.259, 19.371], [3.594, 3.758, 21.506], [1.215, 5.744, 16.276], [2.348, 0.268, 23.094], [10.128, 8.653, 16.315], [4.83, 9.063, 19.889], [7.92, 7.202, 17.375], [5.136, 7.352, 17.801], [11.138, 1.932, 18.088], [1.2, 2.016, 23.517], [6.123, 3.763, 21.702], [8.101, 3.464, 15.032], [0.801, 5.238, 18.229], [5.018, 5.516, 21.985], [0.875, 3.763, 21.704], [6.463, 5.521, 23.507], [7.575, 5.483, 19.278], [7.405, 2.072, 19.492], [3.607, 7.268, 21.503], [6.122, 0.27, 21.703], [5.006, 2.017, 21.994], [2.199, 0.555, 17.963], [3.632, 0.111, 19.414], [4.86, 5.616, 19.872], [6.464, 9.014, 23.509], [2.482, 5.746, 19.146], [6.133, 7.267, 21.691], [10.017, 3.7, 17.846], [7.601, 0.268, 23.086], [1.797, 7.55, 14.59], [5.018, 9.017, 21.987], [6.076, 2.104, 17.764], [3.644, 2.019, 23.475], [3.755, 7.366, 19.245], [8.845, 3.757, 21.498], [8.609, 3.733, 19.333], [1.211, 5.519, 23.511], [10.033, 9.009, 19.878], [3.652, 9.019, 23.459], [4.52, 2.029, 19.762], [0.874, 0.27, 21.704], [3.593, 0.279, 21.508], [0.982, 2.507, 14.683], [2.508, 7.852, 17.194], [2.35, 3.763, 23.093], [8.895, 2.018, 23.466], [10.461, 7.121, 18.302], [0.885, 7.266, 21.694], [4.926, 3.869, 17.865], [8.858, 7.268, 21.493], [3.693, 3.982, 19.409], [0.808, 8.95, 18.149], [10.033, 1.985, 19.827], [1.21, 9.013, 23.51], [6.45, 4.906, 15.065], [10.029, 3.883, 14.916], [6.569, 6.112, 13.76], [10.75, 5.866, 14.178], [10.661, 1.589, 16.18], [6.259, 9.09, 17.218], [10.025, 0.12, 18.051], [4.307, 3.905, 14.8], [2.106, 9.144, 13.77], [3.641, 0.758, 16.065], [6.266, 5.555, 17.56], [7.75, 8.934, 15.586], [7.557, 8.967, 19.239], [2.024, -0.023, 14.869], [2.651, 2.723, 15.605], [7.32, 1.967, 11.092], [3.704, 5.824, 15.629], [7.497, 3.553, 17.216], [8.995, 0.147, 16.024], [3.72, 8.81, 13.188], [2.339, 8.938, 19.479], [1.607, 4.261, 13.48], [5.017, 9.749, 15.284]]}, "run_times": ["melt and quench of 2 cells with the learned potential PET-MAD, 64 runs (165 atoms): 2,014 to 6,081 s each on 4 vCPUs (AMD EPYC, Intel Xeon).", "r²SCAN relaxation, 128 runs (165 atoms): 111 to 1,196 s each on 16 vCPUs (AMD EPYC, Intel Xeon).", "HSE06 single point, 4 runs (165 atoms): 721 to 975 s each on 16 vCPUs (AMD EPYC, Intel Xeon)."]}